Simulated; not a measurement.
{"defect": "C in place of Si (an antisite)", "place": "6.8 Å into the 4H-SiC from interface 2, 4H-SiC(11-20) under nitrided SiO₂", "stack": "nitrided SiO₂ on 4H-SiC(11-20)", "series": ["C on the Si site of 4H-SiC in a stack of nitrided SiO₂ on 4H-SiC(11-20), by its depth at interface 2, 4H-SiC(11-20) under nitrided SiO₂"], "model": "The clean cell has 251 atoms and is 10.7 × 10.1 Å in the plane. It repeats 15 Å of 4H-SiC and 12 Å of amorphous SiO₂, with no vacuum. In the plane the 4H-SiC has r²SCAN's lattice constant (a = 3.078 Å). The film is one small, fully bonded network of about 2.3 g/cm³, which stands in for the glass. Each face has seven Si–O and one C–Si bonds to the film, with six threefold N atoms in place of C. The cell is one of 48 networks that were annealed by switching bonds under a model of springs, with four H atoms on chosen sorts of site. The learned potential PET-MAD relaxed the lowest, and r²SCAN chose among eight for a low energy, a clean gap, a small field in the channel and a usual density. The cell was aged until 47 anneals and pushes with PET-MAD proposed nothing that r²SCAN put 0.01 eV lower. r²SCAN then relaxed its atoms and its period. A real interface has many local structures, and this is only one.", "method": "Plane-wave PAW DFT in our DFT code, with waves that fade out about a cutoff of 510 eV and end at 561, the one k-point (¼, ¼, ¼) and 0.01 eV of Gaussian smearing. The meta-GGA r²SCAN and the screened hybrid HSE06 each relaxed all the atoms, at a fixed lattice. The learned potential PET-MAD, which knows no charge, relaxed 50 starts near this site and proposed 12 forms. Rough neutral single points, and then the relaxed states' orbitals, suggested which charges could be stable with the Fermi level between about -0.2 and 3.4 eV on HSE06's scale below. No charge past ±4 was tried, nor past ±2 in a cell that differs from the clean one only by an O atom or an added H. r²SCAN relaxed the likeliest forms, and some that were built by rule, with the charge +2, +1, 0, −1 or −2. In each charge that it held, it also relaxed any new form among the lowest two that another learned potential found from those forms and 32 or more distortions. That search had two rounds, whose starts and forms are counted together, repeats included. The second had more and other distortions, and handed up to twice as many forms to r²SCAN. HSE06 relaxed the lowest of them and further starts, with the charge +1, 0 or −1. Each charge's lowest state was then solved again, in every functional, with a free spin and a search for lower electronic states. A charge counts only if it stays at the defect. Its periodic images are removed by this study's own solution of Komsa and Pasquarello's model, with a Gaussian charge and a fitted dipole between layers of calculated permittivity, lined up at the far atoms. As a check, HSE06 relaxed each state again in a cell of twice the area, without that search. A layer's band edges are calculated apart, in the same functional on a k-mesh, and lined up by the potential at its inner atoms. They are the bulk material's, and lack a thin layer's confinement, though a monolayer's are those of the lone sheet. A crystal's have r²SCAN's shift from spin–orbit coupling, which nothing else has, and a glass's lie in the tails of its bands. No energy has vibrations or temperature.", "known_errors": "Against 10 measured levels of dangling bonds at Si and SiC under SiO₂, HSE06 was 0.58 eV off on average (28% of the gap). That failed our check, as it did no better between like cases than predicting no change. On Si its +1/0 levels were on average 0.31 eV too low (28%), and its 0/−1 levels 0.13 eV too high (12%). On SiC those of a C adatom over a second-layer C, which may not be the measured centre, were 2.01 eV too high (62%). On the hollow site, which was tried afterwards, its +1/0 level was 0.43 eV too low (13%), and its 0/−1 level 0.92 eV too high (28%). Against 46 measured levels of main-group defects in bulk crystals, placed in the middle of such stacks' channels, HSE06 gave a value for 43, and was 0.13 eV off on average (7% of the gap). That missed our marks, but beat predicting no change between like cases. Against 24 measured levels of transition metals placed likewise, HSE06 was 0.18 eV off on average (13% of the gap). That passed our check. Against 9 measured levels in insulators, which are less surely assigned, HSE06 gave a value for 7, and was 0.54 eV off on average (8% of the insulator's calculated gap), mostly too low. That missed our marks, but beat predicting no change between like cases. Against 36 measured valence offsets at insulators, HSE06 was 0.73 eV off on average (36% of their size), mostly too low. That missed our marks, but beat predicting no change between like cases. HSE06's isotropic hyperfine couplings were a median of 22% from 9 measured ones. That missed our marks, but beat predicting no change between like cases. A 4×4 k-mesh moved r²SCAN's formation energies of seven defects by up to 0.03 eV (about 1%) in a stack on Si that is 12 Å wide, and a Si vacancy's by 0.18 eV (about 5%) in one of 11 Å. The search for forms had one round unless the method says two, and it can miss a lower one, above all in a glass. After one round, a harder search put some charge over 0.1 eV lower in r²SCAN in 18 of 70 random defects, by 0.55 eV on average (19% of those formation energies) and up to 1.3. After two, a third round did so in 8 of 50 others, by 0.47 eV on average (23% of those formation energies) and up to 1.0. A state with fewer than two unpaired electrons had our DFT code's light search for lower electronic states, and its standard one lowered none of 180 such states. In 139 defects, VASP's r²SCAN levels on the same structures differed by 0.02 eV on average (0.8% of the first layer's HSE06 gap).", "notes": ["None of the other charges that were tried gave HSE06 a deep level in that range. This cell can't show a shallow level."], "conventions": "Edges, levels and orbitals count from each functional's own valence edge of 4H-SiC, where that layer comes nearest to the defect. A formation energy has the Fermi level there, and exchanges atoms with graphite and Si. A solid element has its r²SCAN structure, a dense k-mesh, and no spin unless it's Cr, Mn, Fe, Co or Ni. Atoms keep their numbers in the clean stack. The near atoms' places count from the defect's centre, with z across the layers. Each is at its periodic image nearest that, so a bond may cross the cell's edge. An IAO charge is an atom's charge in our DFT code's intrinsic atomic orbitals.", "the_site_in_the_clean_stack_in_HSE06": {"atoms": [{"atom": "Si69", "bonds_angstrom": ["C 1.876", "C 1.878", "C 1.881", "C 1.889"], "bond_angles_degrees": [109.1, 109.2, 109.3, 109.7, 109.7, 109.8], "iao_charge": 1.07}]}, "band_edges_eV": {"HSE06": {"4H-SiC": {"valence": 0.0, "conduction": 3.13}, "amorphous SiO₂": {"valence": -2.6, "conduction": 4.88}}, "HISS": {"4H-SiC": {"valence": 0.0, "conduction": 3.67}, "amorphous SiO₂": {"valence": -2.97, "conduction": 5.57}}, "TASK": {"4H-SiC": {"valence": 0.0, "conduction": 2.96}, "amorphous SiO₂": {"valence": -2.42, "conduction": 6.07}}, "r²SCAN": {"4H-SiC": {"valence": 0.0, "conduction": 2.6}, "amorphous SiO₂": {"valence": -2.16, "conduction": 4.2}}, "G₀W₀ from HSE06, in the bulk crystal, on HSE06's scale, with no like correction to the defect's levels": {"known_error": "G₀W₀'s edges aren't shown to be better than the hybrids'. It has no vertex terms or vibrations, its gap of Si is 1.41 eV, or 26% over the 1.12 measured at room temperature, and a start from r²SCAN made seven crystals' gaps 6 to 15% narrower.", "4H-SiC": {"valence": -0.68, "conduction": 3.01}}}, "lowest held charges as the Fermi level rises through the gap of 4H-SiC": {"HSE06": ["0"], "HISS": ["0"], "TASK": ["0"], "r²SCAN": ["0"]}, "U = E(q+1) + E(q−1) − 2E(q), in eV, by q": {"0": {"r²SCAN": 4.14}}, "charge_states": [{"charge": "0", "formation_energy_eV": {"HSE06": 3.73, "HISS": 4.08, "r²SCAN": 3.79}, "in_HSE06": {"net_spin_moment_mu_B": 0, "atoms": [{"atom": "C252", "bonds_angstrom": {"C82": 1.648, "C50": 1.65, "C76": 1.661, "C70": 1.671}, "bond_angles_degrees": [108.9, 109.2, 109.5, 109.6, 109.6, 109.9], "iao_charge": 0.1}], "new_bonds_angstrom": {"C50–C252": 1.65, "C70–C252": 1.67, "C76–C252": 1.66, "C82–C252": 1.65}, "largest_move_of_a_host_atom_angstrom": {"within 5 Å": 0.23, "beyond": 0.08}, "included_correction_for_periodic_images_eV": 0.0, "near_atoms_angstrom": {"C252": [0.0, 0.0, 0.0], "C82": [0.78, -0.55, 1.34], "C50": [0.78, -0.56, -1.34], "C76": [-1.57, -0.55, 0.0], "C70": [-0.01, 1.67, 0.0], "Si37": [-0.01, 0.01, -2.99], "Si101": [-0.01, 0.0, 2.99], "Si95": [-2.61, 0.01, 1.51], "Si63": [-2.61, 0.01, -1.51], "Si57": [2.63, 0.01, -1.48], "Si89": [2.62, 0.01, 1.5], "Si71": [1.75, 2.47, -0.01], "Si81": [0.85, -2.49, 1.49], "Si49": [0.85, -2.49, -1.49], "Si51": [-0.89, 2.47, -1.51], "Si83": [-0.89, 2.47, 1.52], "Si75": [-1.74, -2.49, -0.01]}}, "change of HSE06's formation energy in a cell of twice the area, eV": 0.0}], "to_add_to_HSE06's_formation_energies_eV": {"with Si from 4H-SiC that is in equilibrium with the element C": -0.55, "with C from 4H-SiC that is in equilibrium with the element Si": 0.55}, "HSE06's levels beyond that range, without the electronic search, eV": {"+1/0": -0.53, "0/−1": 4.02}, "agreement_of_the_functionals": {"formation_energies_of_one_sign": "1 of 1"}, "run_times": ["r²SCAN relaxation in our DFT code, 14 runs (251 atoms): 35 to 439 s each on 16 vCPUs (AMD EPYC, AMD EPYC 9755, Intel Xeon, Intel Xeon 6975P-C, Intel Xeon Platinum 8259CL, Intel Xeon Platinum 8488C).", "search of the defect's forms with the learned potential PET-MAD, 2 runs (251 atoms): 196 to 333 s each on 16 vCPUs (AMD EPYC, Intel Xeon).", "r²SCAN single point with a search for lower states in our DFT code (251 atoms): 76 s on 16 vCPUs (AMD EPYC).", "r²SCAN rough single points on the proposed forms in our DFT code, 4 runs (251 atoms): 33 to 119 s each on 16 vCPUs (AMD EPYC, Intel Xeon).", "relaxations with a learned potential, and not DFT, 6 runs (251 atoms): 5 to 11 s each on one shared H100.", "r²SCAN single point with a search for lower states in our DFT code, 3 runs (251 atoms): 12 s each on one H100.", "r²SCAN relaxation in our DFT code, 11 runs (251 atoms): 10 to 18 s each on one H100.", "HSE06 relaxation in our DFT code (251 atoms): 246 s on 16 vCPUs (AMD EPYC).", "HSE06 single point with a search for lower states in our DFT code (251 atoms): 25 s on one H200.", "HSE06 relaxation in our DFT code, 4 runs (251 to 502 atoms): 20 to 26 s each on one H100.", "HSE06 single point with a search for lower states in our DFT code (251 atoms): 27 s on one H100.", "HISS single point with a search for lower states in our DFT code (251 atoms): 41 s on one H100.", "HISS single point with a search for lower states in our DFT code (251 atoms): 45 s on one H200.", "TASK single point with a search for lower states in our DFT code (251 atoms): 11 s on one H100.", "TASK single point with a search for lower states in our DFT code (251 atoms): 71 s on 16 vCPUs (AMD EPYC).", "HSE06 relaxation in our DFT code (502 atoms): 31 s on one H200."]}